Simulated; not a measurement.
{"formula": "LiInP2O7", "space_group": "P2_1", "property": "Raman spectrum", "method": {"name": "harmonic modes at Γ, from force constants, Born charges and Raman tensors by perturbation theory in r²SCAN, with Placzek's formula for a powder's areas at 532 nm and 300 K, off resonance", "program": "The DFT code, with our own scripts for the modes, their symmetries and their areas", "known_error": "In our tests on 40 insulators, half of 110 measured Raman lines were met within 1.4%, and nine in ten within 7%; the line of largest area was the one that is measured strongest in 8 of 10 crystals (whose spectra we took from memory), and no efficiency was set against a measured one."}, "notes": ["Strongest means of largest area. Widths aren't calculated, and a narrow line may stand taller.", "Only a few kinds of bond are examined in naming a mode's motion, so it may also stretch others.", "Stability away from Γ wasn't calculated.", "The remaining notes are on the crystal's structure and ground state.", "The gap in r²SCAN is typically 20 to 30% too narrow, by our tests."], "structure": {"cell": {"a": 4.915, "b": 8.461, "c": 7.098, "beta": 109.65}, "sites": [["Li", "2a", 0.1883, 0, 0.1676], ["In", "2a", 0.2165, 0.3579, 0.2326], ["P", "2a", 0.2012, 0.0706, 0.5776], ["P", "2a", 0.4039, 0.6771, 0.0314], ["O", "2a", 0.0682, 0.5444, 0.3697], ["O", "2a", 0.1377, 0.1524, 0.3766], ["O", "2a", 0.2101, 0.8226, 0.9934], ["O", "2a", 0.2336, 0.5234, 0.0047], ["O", "2a", 0.3658, 0.9183, 0.5802], ["O", "2a", 0.3915, 0.1751, 0.0885], ["O", "2a", 0.4051, 0.1939, 0.7365]], "relaxed_in": "r²SCAN", "starting_structure": "a calculated one from the Materials Project"}, "values": {"lines_allowed_by_symmetry": 63, "strongest_line_cm-1": 255, "strongest_line_percent_of_area": 10, "strongest_line_efficiency_1e-9_per_cm_per_sr": 17, "total_efficiency_1e-9_per_cm_per_sr": 160, "lines": [{"frequency_cm-1": 87, "symmetry": "A", "area_percent_of_strongest": 26, "kinetic_energy_and_motion": "O 50%, In 24%, P 23%"}, {"frequency_cm-1": 104, "symmetry": "B", "area_percent_of_strongest": "<1", "kinetic_energy_and_motion": "O 85%; bends P₂O₇ groups"}, {"frequency_cm-1": 113, "symmetry": "A", "area_percent_of_strongest": 39, "kinetic_energy_and_motion": "O 61%, P 17%, In 16%"}, {"frequency_cm-1": 122, "symmetry": "A", "area_percent_of_strongest": 23, "kinetic_energy_and_motion": "O 53%, In 37%"}, {"frequency_cm-1": 129, "symmetry": "B", "area_percent_of_strongest": 3, "kinetic_energy_and_motion": "O 60%, In 27%"}, {"frequency_cm-1": 144, "symmetry": "B", "area_percent_of_strongest": 3, "kinetic_energy_and_motion": "O 52%, In 28%, P 16%"}, {"frequency_cm-1": 145, "symmetry": "A", "area_percent_of_strongest": 3, "kinetic_energy_and_motion": "In 52%, O 38%"}, {"frequency_cm-1": 159, "symmetry": "A", "area_percent_of_strongest": 8, "kinetic_energy_and_motion": "O 58%, In 25%"}, {"frequency_cm-1": 161, "symmetry": "A", "area_percent_of_strongest": 10, "kinetic_energy_and_motion": "O 64%, In 32%"}, {"frequency_cm-1": 162, "symmetry": "B", "area_percent_of_strongest": 2, "kinetic_energy_and_motion": "O 60%, In 21%"}, {"frequency_cm-1": 164, "symmetry": "B", "area_percent_of_strongest": 3, "kinetic_energy_and_motion": "O 64%, P 17%, In 15%"}, {"frequency_cm-1": 175, "symmetry": "A", "area_percent_of_strongest": 22, "kinetic_energy_and_motion": "O 66%, P 22%"}, {"frequency_cm-1": 184, "symmetry": "B", "area_percent_of_strongest": 2, "kinetic_energy_and_motion": "O 51%, In 33%"}, {"frequency_cm-1": 207, "symmetry": "A", "area_percent_of_strongest": 3, "kinetic_energy_and_motion": "O 81%"}, {"frequency_cm-1": 208, "symmetry": "B", "area_percent_of_strongest": 2, "kinetic_energy_and_motion": "O 63%, In 29%"}, {"frequency_cm-1": 248, "symmetry": "A", "area_percent_of_strongest": 27, "kinetic_energy_and_motion": "O 75%, P 16%"}, {"frequency_cm-1": 255, "symmetry": "A", "area_percent_of_strongest": 100, "kinetic_energy_and_motion": "O 60%, Li 21%, P 16%"}, {"frequency_cm-1": 259, "symmetry": "B", "area_percent_of_strongest": 4, "kinetic_energy_and_motion": "O 65%, In 19%"}, {"frequency_cm-1": 284, "symmetry": "B", "area_percent_of_strongest": 1, "kinetic_energy_and_motion": "Li 46%, O 41%"}, {"frequency_cm-1": 301, "symmetry": "A", "area_percent_of_strongest": 6, "kinetic_energy_and_motion": "Li 55%, O 32%"}, {"frequency_cm-1": 310, "symmetry": "B", "area_percent_of_strongest": 7, "kinetic_energy_and_motion": "O 51%, Li 38%"}, {"frequency_cm-1": 314, "symmetry": "A", "area_percent_of_strongest": 10, "kinetic_energy_and_motion": "O 76%; bends P₂O₇ groups"}, {"frequency_cm-1": 323, "symmetry": "A", "area_percent_of_strongest": 15, "kinetic_energy_and_motion": "Li 81%, O 17%"}, {"frequency_cm-1": 325, "symmetry": "B", "area_percent_of_strongest": 2, "kinetic_energy_and_motion": "O 66%"}, {"frequency_cm-1": 344, "symmetry": "B", "area_percent_of_strongest": 4, "kinetic_energy_and_motion": "Li 66%, O 27%"}, {"frequency_cm-1": 363, "symmetry": "A", "area_percent_of_strongest": 25, "kinetic_energy_and_motion": "O 78%; bends P₂O₇ groups"}, {"frequency_cm-1": 367, "symmetry": "B", "area_percent_of_strongest": 7, "kinetic_energy_and_motion": "O 81%; bends P₂O₇ groups"}, {"frequency_cm-1": 377, "symmetry": "A", "area_percent_of_strongest": 46, "kinetic_energy_and_motion": "O 84%; bends P₂O₇ groups"}, {"frequency_cm-1": 383, "symmetry": "B", "area_percent_of_strongest": 7, "kinetic_energy_and_motion": "O 85%; bends P₂O₇ groups"}, {"frequency_cm-1": 400, "symmetry": "B", "area_percent_of_strongest": 8, "kinetic_energy_and_motion": "O 88%; bends P₂O₇ groups"}, {"frequency_cm-1": 419, "symmetry": "B", "area_percent_of_strongest": 6, "kinetic_energy_and_motion": "O 70%, Li 25%; bends P₂O₇ groups"}, {"frequency_cm-1": 419, "symmetry": "A", "area_percent_of_strongest": 8, "kinetic_energy_and_motion": "O 88%; bends P₂O₇ groups"}, {"frequency_cm-1": 434, "symmetry": "A", "area_percent_of_strongest": 12, "kinetic_energy_and_motion": "O 86%; bends P₂O₇ groups"}, {"frequency_cm-1": 450, "symmetry": "A", "area_percent_of_strongest": 2, "kinetic_energy_and_motion": "Li 68%, O 28%"}, {"frequency_cm-1": 455, "symmetry": "B", "area_percent_of_strongest": 3, "kinetic_energy_and_motion": "Li 49%, O 41%"}, {"frequency_cm-1": 505, "symmetry": "B", "area_percent_of_strongest": 3, "kinetic_energy_and_motion": "O 76%, P 23%; bends P₂O₇ groups"}, {"frequency_cm-1": 510, "symmetry": "A", "area_percent_of_strongest": 65, "kinetic_energy_and_motion": "O 76%, P 17%; bends P₂O₇ groups"}, {"frequency_cm-1": 523, "symmetry": "B", "area_percent_of_strongest": 2, "kinetic_energy_and_motion": "O 78%, P 19%; bends P₂O₇ groups"}, {"frequency_cm-1": 530, "symmetry": "A", "area_percent_of_strongest": 13, "kinetic_energy_and_motion": "O 70%, P 24%; bends P₂O₇ groups"}, {"frequency_cm-1": 538, "symmetry": "B", "area_percent_of_strongest": 11, "kinetic_energy_and_motion": "O 68%, P 26%; bends P₂O₇ groups"}, {"frequency_cm-1": 540, "symmetry": "A", "area_percent_of_strongest": 63, "kinetic_energy_and_motion": "O 71%, P 22%; bends P₂O₇ groups"}, {"frequency_cm-1": 548, "symmetry": "A", "area_percent_of_strongest": 8, "kinetic_energy_and_motion": "O 69%, P 28%; bends P₂O₇ groups"}, {"frequency_cm-1": 557, "symmetry": "B", "area_percent_of_strongest": 3, "kinetic_energy_and_motion": "O 68%, P 27%; bends P₂O₇ groups"}, {"frequency_cm-1": 572, "symmetry": "A", "area_percent_of_strongest": 3, "kinetic_energy_and_motion": "O 68%, P 29%; bends P₂O₇ groups"}, {"frequency_cm-1": 592, "symmetry": "B", "area_percent_of_strongest": 5, "kinetic_energy_and_motion": "O 69%, P 26%; bends P₂O₇ groups"}, {"frequency_cm-1": 604, "symmetry": "A", "area_percent_of_strongest": 33, "kinetic_energy_and_motion": "O 72%, P 25%; bends P₂O₇ groups"}, {"frequency_cm-1": 623, "symmetry": "B", "area_percent_of_strongest": 3, "kinetic_energy_and_motion": "O 73%, P 20%; bends P₂O₇ groups"}, {"frequency_cm-1": 741, "symmetry": "A", "area_percent_of_strongest": 35, "kinetic_energy_and_motion": "P 54%, O 46%; stretches P–O symmetrically"}, {"frequency_cm-1": 758, "symmetry": "B", "area_percent_of_strongest": 2, "kinetic_energy_and_motion": "O 50%, P 49%; stretches P–O symmetrically"}, {"frequency_cm-1": 926, "symmetry": "B", "area_percent_of_strongest": 12, "kinetic_energy_and_motion": "O 80%, P 20%; stretches P–O"}, {"frequency_cm-1": 944, "symmetry": "A", "area_percent_of_strongest": 7, "kinetic_energy_and_motion": "O 79%, P 21%; stretches P–O"}, {"frequency_cm-1": 1018, "symmetry": "B", "area_percent_of_strongest": 1, "kinetic_energy_and_motion": "O 97%; stretches P–O"}, {"frequency_cm-1": 1024, "symmetry": "A", "area_percent_of_strongest": 10, "kinetic_energy_and_motion": "O 98%; stretches P–O"}, {"frequency_cm-1": 1065, "symmetry": "A", "area_percent_of_strongest": 15, "kinetic_energy_and_motion": "O 57%, P 42%; stretches P–O antisymmetrically"}, {"frequency_cm-1": 1071, "symmetry": "A", "area_percent_of_strongest": 59, "kinetic_energy_and_motion": "O 73%, P 27%; stretches P–O"}, {"frequency_cm-1": 1072, "symmetry": "B", "area_percent_of_strongest": 9, "kinetic_energy_and_motion": "O 82%, P 18%; stretches P–O symmetrically"}, {"frequency_cm-1": 1088, "symmetry": "B", "area_percent_of_strongest": 28, "kinetic_energy_and_motion": "O 58%, P 42%; stretches P–O antisymmetrically"}, {"frequency_cm-1": 1089, "symmetry": "A", "area_percent_of_strongest": 52, "kinetic_energy_and_motion": "O 65%, P 35%; stretches P–O"}, {"frequency_cm-1": 1102, "symmetry": "A", "area_percent_of_strongest": 26, "kinetic_energy_and_motion": "O 63%, P 37%; stretches P–O antisymmetrically"}, {"frequency_cm-1": 1121, "symmetry": "B", "area_percent_of_strongest": 11, "kinetic_energy_and_motion": "O 58%, P 42%; stretches P–O antisymmetrically"}, {"frequency_cm-1": 1127, "symmetry": "B", "area_percent_of_strongest": 6, "kinetic_energy_and_motion": "O 59%, P 41%; stretches P–O antisymmetrically"}, {"frequency_cm-1": 1133, "symmetry": "A", "area_percent_of_strongest": 12, "kinetic_energy_and_motion": "O 59%, P 41%; stretches P–O antisymmetrically"}, {"frequency_cm-1": 1206, "symmetry": "B", "area_percent_of_strongest": 8, "kinetic_energy_and_motion": "O 59%, P 41%; stretches P–O antisymmetrically"}], "optical_modes_by_where_symmetry_allows_them": {"Raman and infrared": "32A + 31B"}, "mean_electronic_permittivity": 2.6}, "ground_state": {"method": "r²SCAN", "program": "dft", "energy_above_hull_meV_per_atom": 0, "magnetic_order": "none"}, "notes_on_the_results": {"notes": ["In the vibration at 255 cm⁻¹, with the largest move of an atom taken as 0.1 Å, the first-order changes of length include −0.02 to +0.06 Å for Li–O (1.97 to 2.04 Å long, and changing most at 2.03) and −0.03 to +0.05 Å for In–O (2.10 to 2.19 Å long, and changing most at 2.18).", "For the three strongest lines, the sites with at least 15% of the kinetic energy are: Li (21%) and O4 (16%) in the A line at 255 cm⁻¹; O5 (30%) in the A line at 510 cm⁻¹; O6 (29%) in the A line at 540 cm⁻¹. An element's sites are numbered in the structure's order.", "Polar modes are given at their transverse frequencies, with only the Raman area that is scattered within about 15 cm⁻¹ of those. Their longitudinal and oblique waves scatter at other frequencies, up to 1247 cm⁻¹, and are left out of the lines, the total and the shares."]}, "run_times": {"this_property": ["r²SCAN DFPT Γ-point phonons, permittivity and Born charges with their ground state (22 atoms, 40 k-points, further k-points of its own for the field's response): 58 s on 16 vCPUs (AMD EPYC).", "r²SCAN DFPT Raman tensors and χ⁽²⁾ with their ground state (22 atoms, 24 k-points, 45-point k-mesh for the density and further k-points of its own for the field's response): 1.8 min on 16 vCPUs (Intel Xeon).", "Together these used 44 vCPU-minutes."]}}